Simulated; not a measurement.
{"formula": "Zn2SeS", "space_group": "P-4m2", "property": "large polarons", "method": {"name": "r²SCAN, by Fröhlich's model and Feynman's solution of it, from the band masses, the Born charges and the vibrations at Γ", "program": "dft", "known_error": "In our tests on six simple semiconductors and halides, the electrons' coupling lay within 20% of the value that follows from measurements in five (listed by Devreese, arXiv:cond-mat/0004497) and was half of it in CuCl (whose measured phonon we took from memory), and holes, edges of d or f bands and compounds of Pb, Bi or Po weren't tested."}, "notes": ["Spin–orbit coupling is left out. Where the edge is made of the p, d or f levels of Se, it can change a mass severalfold, and the other values change with the mass.", "Masses are in electron masses, at the polar phonons' energy from each band edge, and α is the Fröhlich coupling. The model leaves out short-range forces, which can trap a carrier whatever its α.", "The remaining notes are on the crystal's structure and ground state.", "The gap in r²SCAN is typically 20 to 30% too narrow, by our tests."], "caution": "The crystal's structure or ground state is in some doubt; see the notes after the results.", "values": {"electron_frohlich_coupling": 0.459, "electron_polaron_binding_meV": 17, "electron_polaron_mass_m_e": 0.18, "hole_frohlich_coupling": 0.897, "hole_polaron_binding_meV": 33, "hole_polaron_mass_m_e": 0.68, "mean_longitudinal_polar_phonon_meV": 37}, "structure": {"cell": {"a": 3.908, "c": 5.526}, "sites": [["Zn", "2g", 0, 0.5, 0.2629], ["Se", "1a", 0, 0, 0], ["S", "1c", 0.5, 0.5, 0.5]], "relaxed_in": "r²SCAN", "starting_structure": "a calculated one from the Materials Project"}, "ground_state": {"method": "r²SCAN", "program": "dft", "energy_above_hull_meV_per_atom": 10, "magnetic_order": "none"}, "notes_on_the_results": {"notes": ["ε∞ is 5.90 and ε₀ is 9.03, and 1/ε∞ − 1/ε₀, as a mean over directions, is 0.0586. The longitudinal polar modes that screen most lie between 29 and 40 meV.", "Electrons, at Γ: the conductivity mass is 0.16, and α uses ⟨√m⟩² = 0.16. Summed over the polar modes, α is 0.46, and with a mean phonon of 37 meV the length √(ħ/2mω) is 25.2 Å. The polaron is bound by 16.9 meV, and its mass is 0.18.", "Holes, at Γ: the conductivity mass is 0.56, and α uses ⟨√m⟩² = 0.63, over 2 bands. Summed over the polar modes, α is 0.90, and with a mean phonon of 37 meV the length √(ħ/2mω) is 12.9 Å. The polaron is bound by 33.1 meV, and its mass is 0.68. With the band's anisotropy, the coupling is taken to add to the polaron's mass as α = 1.03 would in a round band. By direction and band, the masses run from about 0.16 to 2.4 or more, so one mass stands for them only roughly.", "The remaining notes are on the crystal's structure and ground state.", "Learned potentials relaxed some other structures of this formula and put them higher, and DFT didn't calculate them, so one may still be lower."]}, "run_times": {"this_property": ["r²SCAN DFPT Γ-point phonons, permittivity and Born charges with their ground state (4 atoms, 245 k-points, 800-point k-mesh for the field's response in a reduced basis): 2.5 min on 4 vCPUs (Intel Xeon).", "r²SCAN single point with band energies (4 atoms, 96 k-points, bands at 49 k-points): 5 s on 4 vCPUs (Intel Xeon).", "Together these used 10 vCPU-minutes."]}}